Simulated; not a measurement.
{"property": "formation energy and charge levels of a defect in a 2D semiconductor or insulator", "host": "monolayer PtS₂ (1T)", "formula": "PtS2", "defect": "P on a site of S", "symbol": "P_S", "series": ["Atoms on a site of S, in monolayer PtS₂, with what is put in changing", "Monolayers with P on the site of an anion, with the host changing"], "method": "Plane-wave PAW DFT in our DFT code, on a free-standing monolayer that repeats only in its plane, with no symmetry and no vibrations. r²SCAN+rVV10 made 62 rough relaxations in a cell of 36 sites at one k-point, from different sites, remade bonds, random moves and net spins, and from the lowest neutral shapes among 120 relaxations in the learned potential PET-MAD and in another. r²SCAN+rVV10 relaxed the lowest few at each charge in the main cell of 75 sites at Γ, and HSE06, which has no dispersion here, relaxed the lowest few of those, and each charge's shape at the next. r²SCAN+rVV10 also tried HSE06's lowest. rev-vdW-DF2 relaxed only r²SCAN+rVV10's lowest, or failing that HSE06's. Each of these three functionals has its own lattice, which is held. Forces were brought under 0.025 eV/Å. The charges from −2 to +2 were tried. The screened hybrid is a single point on HSE06's structure. It is r²SCAN with a share of exact exchange that follows the sheet's calculated screening, from 7% at short range to 100% at long range. Spin–orbit coupling is only in the values that name it, which are single points with any moment along the normal. Each listed charge's lowest state in the main cell was tested by our DFT code's search for lower electronic states. A charged cell is corrected to a lone defect by our own form of the dielectric-slab correction (after Komsa and others, Phys. Rev. X 4, 031044), with r²SCAN+rVV10's static polarisabilities and the far atoms' potentials.", "lab_check_and_known_error": "This kind missed its lab check for levels, sites and ionisation energies, and passed it for the type of doping. The levels were measured by tunnelling in Mo and W dichalcogenides on substrates, while these sheets are free, and are themselves uncertain by 0.1 to 0.35 eV. With spin–orbit shifts added, HSE06's one-electron levels missed 21 measured depths by 0.30 eV on average (14% of the gap, against a mark of 10%), mostly by being shallower, and ordered 87% of clearly different pairs rightly. Its charge transition levels missed 12 by 0.29 eV (15%), the screened hybrid's by 0.27 (14%), and both ordered only 55% rightly. HSE06 had the measured type of doping in 24 of 26 cases, and the site, shape or spin in 10 of 14, some of them measured on thicker crystals, and two hosts' ionisation energies missed by 3% on average. Before doubtful measurements were set aside those were 25 of 29, 10 of 15 and, for three hosts, 6%. No formation energy was checked against a measurement. In r²SCAN+rVV10, and mostly in Mo and W dichalcogenides, a cell about twice as large moved formation energies and levels by 0.02 eV on average (under 1% of the mean energy or gap), though a shallow carrier's can move by 0.2. In that functional VASP repeated 49 formation energies to 0.02 eV on average (0.7% of their mean size), and 99 levels to under 0.01 eV (0.3% of the gap). In 59 cases from across this kind, a search with three times the starts found an HSE06 state that was over 0.1 eV lower (4% of a typical gap) at 10 of 195 charges, by up to 0.85 eV, though at none in a Mo or W dichalcogenide.", "definitions": "A defect counts as named while its guests stay near their sites and no other atom leaves its own by most of a bond. Other defects of the same atoms, such as swaps, weren't searched in full. Charge transition levels are thermodynamic, between the lowest shapes and spins found at each charge, and include the weakly screened energy of charging a sheet in vacuum. Of the band gaps, only the screened hybrid's and G₀W₀'s have that energy too, so a level just beyond another method's edge (a negative depth) can be inside a free sheet's gap. The screened hybrid's depths can be a few tenths of an eV too large, as its gap is mostly wider than G₀W₀'s and lacks spin–orbit coupling. A substrate or a dielectric would narrow the gap, and make donors and acceptors shallower. A carrier spreads over the cell if its mean weight on the outer half of the atoms is over 60% of that on all. A charge that is only such a carrier isn't counted, and a method that doesn't hold a charge has no value for its levels. A defect that is positive at mid-gap acts as a donor, and one that is negative as an acceptor, while a neutral one may still be a deep trap. There two charges are given where a level lies within 0.1 eV, and a neutral defect's spread carrier counts as given up. The screening length is 2π times the in-plane polarisability. One-electron levels are Kohn–Sham eigenvalues above that method's valence band, aligned by the far atoms with no charge correction. They're among the ten bands on either side of the last filled one, less those that spread over the cell. Without spin or spin–orbit coupling each holds two electrons. HSE06's solid reservoirs have r²SCAN+rVV10's cells, which are scaled to its own minimum unless they hold layers, chains or molecules. In a limit that is rich in one of the host's elements, the monolayer sets the other's, and no further compound is considered. A method in which the monolayer is unstable against its elements has no such limits. Heights count from the bent sheet, and nearest atoms are in Å from the defect's middle, with z along the normal. Moments are Hirshfeld's. A small v is a vacancy.", "notes": ["HSE06 suits metals poorly, so its formation energies that rest on metallic Pt are less sure, though the levels don't rest on that. In HSE06, r²SCAN+rVV10 and rev-vdW-DF2 that metal has a cohesion of about 4.9, 6.1 and 5.9 eV an atom.", "At the charge +2, r²SCAN+rVV10 didn't hold a further hole at the defect.", "At the charge -2, r²SCAN+rVV10 didn't hold a further electron at the defect."], "host_values": {"lattice_constants_Å": {"HSE06": [3.525], "r²SCAN+rVV10": [3.524], "rev-vdW-DF2": [3.551]}, "bonds_in_HSE06_Å": {"Pt–S": [2.38]}, "band_gap_eV": {"HSE06": 2.69, "screened hybrid": 3.16, "r²SCAN+rVV10": 2.06, "rev-vdW-DF2": 1.76, "r²SCAN+rVV10 with spin–orbit coupling": 2.02, "G₀W₀ from r²SCAN, on HSE06's structure": 3.03}, "valence_band_from_the_vacuum_eV": {"HSE06": -7.02, "screened hybrid": -7.26, "r²SCAN+rVV10": -6.68, "rev-vdW-DF2": -6.56, "r²SCAN+rVV10 with spin–orbit coupling": -6.6}, "static_screening_length_in_r²SCAN+rVV10_Å": 37.1, "carriers_trapped_by_the_perfect_sheet": {"about": "In the same cells and methods, the sheet with no defect was searched for a pair of holes or of electrons that traps itself, from joined atoms and broken bonds, and in HSE06 for a single carrier, from a few distortions. A positive depth means that they are lower trapped than in the band, and a negative one that the state is metastable. No barrier to trapping was calculated, and none of this was checked against a measurement.", "states": [{"carriers": "an electron", "structure_in_HSE06": "No bond is made or broken. The largest moment is 0.37 μB, on Pt.", "transition": "(0/-1)", "below_the_conduction_band_eV": {"HSE06": -0.29, "screened hybrid": 0.0}}, {"carriers": "a hole", "structure_in_HSE06": "No bond is made or broken. The largest moment is 0.27 μB, on S.", "transition": "(+1/0)", "above_the_valence_band_eV": {"HSE06": -0.38}}]}, "formation_energy_eV_per_formula_unit": {"HSE06": -1.43, "r²SCAN+rVV10": -1.1, "rev-vdW-DF2": -0.99}}, "formation_energy_when_neutral_eV": {"from black P and α-S": {"HSE06": 1.12, "r²SCAN+rVV10": 1.13, "rev-vdW-DF2": 1.07}, "on the two limits": "They are lower bounds, since a guest's own compounds with the host's elements may form first, which can raise them by several eV.", "Pt-rich, with P from black P": {"HSE06": 0.41, "r²SCAN+rVV10": 0.58, "rev-vdW-DF2": 0.57}, "S-rich, with P from black P": {"HSE06": 1.12, "r²SCAN+rVV10": 1.13, "rev-vdW-DF2": 1.07}}, "charge_with_the_Fermi_level_at_mid_gap": {"HSE06": "0", "screened hybrid": "0", "r²SCAN+rVV10": "0", "rev-vdW-DF2": "0"}, "charges_stable_within_the_gap": {"HSE06": [1, 0, -1], "screened hybrid": [1, 0, -1]}, "charge_transition_levels": [{"transition": "(+1/0)", "from_the_vacuum_eV": {"HSE06": -6.76, "screened hybrid": -6.75, "r²SCAN+rVV10": -6.64, "rev-vdW-DF2": -6.52, "r²SCAN+rVV10 with spin–orbit coupling": -6.63}, "above_the_valence_band_eV": {"HSE06": 0.26, "screened hybrid": 0.52, "r²SCAN+rVV10": 0.04, "rev-vdW-DF2": 0.04, "r²SCAN+rVV10 with spin–orbit coupling": -0.03}, "below_the_conduction_band_eV": {"HSE06": 2.43, "screened hybrid": 2.64, "r²SCAN+rVV10": 2.02, "rev-vdW-DF2": 1.72, "r²SCAN+rVV10 with spin–orbit coupling": 2.04}}, {"transition": "(0/-1)", "from_the_vacuum_eV": {"HSE06": -5.52, "screened hybrid": -5.5, "r²SCAN+rVV10": -5.45, "rev-vdW-DF2": -5.5, "r²SCAN+rVV10 with spin–orbit coupling": -5.42}, "above_the_valence_band_eV": {"HSE06": 1.5, "screened hybrid": 1.76, "r²SCAN+rVV10": 1.23, "rev-vdW-DF2": 1.06, "r²SCAN+rVV10 with spin–orbit coupling": 1.17}, "below_the_conduction_band_eV": {"HSE06": 1.19, "screened hybrid": 1.4, "r²SCAN+rVV10": 0.83, "rev-vdW-DF2": 0.7, "r²SCAN+rVV10 with spin–orbit coupling": 0.84}}], "agreement_of_the_methods": "HSE06, r²SCAN+rVV10 and rev-vdW-DF2 agree on the sign of the formation energy from the elements, and span 0.06 eV, or 5% of the largest. HSE06, screened hybrid, r²SCAN+rVV10 and rev-vdW-DF2 agree on its charge at mid-gap. From the vacuum, the 4 functionals' (+1/0) levels span 0.24 eV, or 9% of HSE06's gap. From the vacuum, the 4 functionals' (0/-1) levels span 0.07 eV, or 3% of HSE06's gap.", "states": [{"charge": 1, "method": "HSE06", "net_spin_μB": 0, "structure": "One P lies 0.44 Å inwards from a site of S, with 3 Pt at 2.24 Å.", "Bader_charges_e": ["P +0.56"], "one_electron_levels_in_the_gap_eV": {"HSE06": ["1.16: empty, 37% on S, 36% on P, 27% on Pt", "2.60 (×3): empty, 60% on S, 39% on Pt"], "r²SCAN+rVV10 with spin–orbit coupling": ["0.61 (×2): empty", "1.94 (×6): empty"]}, "charge_correction_eV": 0.83, "nearest_atoms": ["P 0.00 0.00 0.81", "Pt 0.00 -2.10 0.03", "Pt -1.82 1.05 0.03", "Pt 1.82 1.05 0.03", "S 1.78 -1.03 -1.21", "S 0.00 2.05 -1.21", "S -1.78 -1.03 -1.21", "S -1.80 3.08 1.24", "S 1.77 -3.09 1.24", "S 3.56 0.02 1.24", "S 1.80 3.08 1.24", "S -1.76 -3.09 1.24", "S -3.56 0.02 1.24"]}, {"charge": 0, "method": "HSE06", "net_spin_μB": 1, "structure": "One P lies 0.21 Å inwards from a site of S, with 3 Pt at 2.30 Å.", "largest_moments_μB": ["P 0.48", "Pt 0.07", "Pt 0.07", "Pt 0.07", "S 0.06", "S 0.06", "S 0.06"], "Bader_charges_e": ["P +0.38"], "one_electron_levels_in_the_gap_eV": {"HSE06": ["0.28: up, filled, 52% on S, 27% on P, 21% on Pt", "0.10 (×2): down, filled, 70% on S, 20% on Pt, 11% on P", "1.57: down, empty, 39% on P, 33% on S, 28% on Pt"], "r²SCAN+rVV10 with spin–orbit coupling": ["0.05: filled", "0.11: filled", "0.26: filled", "0.97: empty"]}, "nearest_atoms": ["P 0.00 0.00 1.03", "Pt 0.00 -2.07 0.01", "Pt -1.79 1.03 0.01", "Pt 1.79 1.03 0.01", "S 1.76 -1.02 -1.20", "S 0.00 2.03 -1.20", "S -1.76 -1.02 -1.20", "S 1.78 3.07 1.23", "S -1.77 -3.08 1.23", "S -1.78 3.07 1.23", "S 1.77 -3.08 1.23", "S 3.55 0.01 1.23", "S -3.55 0.01 1.23"]}, {"charge": -1, "method": "HSE06", "net_spin_μB": 0, "structure": "One P lies on a site of S, with 3 Pt at 2.37 Å.", "Bader_charges_e": ["P +0.28"], "one_electron_levels_in_the_gap_eV": {"HSE06": ["0.36 (×2): filled, 64% on S, 23% on Pt, 13% on P", "0.70: filled, 42% on S, 36% on P, 22% on Pt"], "r²SCAN+rVV10 with spin–orbit coupling": ["0.02 (×2): filled", "0.06 (×2): filled", "0.24 (×2): filled", "0.42 (×2): filled", "0.65 (×2): filled"]}, "charge_correction_eV": 0.8, "nearest_atoms": ["P 0.00 0.00 1.19", "Pt 0.00 -2.03 -0.02", "Pt -1.76 1.01 -0.02", "Pt 1.76 1.01 -0.02", "S 0.00 2.02 -1.23", "S 1.75 -1.01 -1.23", "S -1.75 -1.01 -1.23", "S -1.77 3.05 1.19", "S 1.77 3.05 1.19", "S 1.76 -3.06 1.20", "S 3.53 0.00 1.20", "S -1.76 -3.06 1.20", "S -3.52 0.00 1.19"]}], "run_times": ["r²SCAN+rVV10 single point in our DFT code (36 atoms): 13 s on 4 vCPUs (AMD EPYC).", "r²SCAN+rVV10 rough relaxations of the search, up to eight in turn, in our DFT code, 15 runs (36 atoms): 29 to 638 s each on 4 vCPUs (AMD EPYC, Intel Xeon).", "relaxations with a learned potential, and not DFT (36 atoms): 6 s on one shared H100.", "relaxations with the learned potential PET-MAD, and not DFT (36 atoms): 77 s on 16 vCPUs (AMD EPYC).", "r²SCAN+rVV10 single point in our DFT code, 5 runs (75 atoms): 23 to 68 s each on 16 vCPUs (AMD EPYC, Intel Xeon).", "r²SCAN+rVV10 relaxation in our DFT code, 5 runs (75 atoms): 32 to 317 s each on 16 vCPUs (AMD EPYC, Intel Xeon).", "HSE06 single point in our DFT code (75 atoms): 12 s on one H200.", "HSE06 relaxation in our DFT code, 3 runs (75 atoms): 59 to 110 s each on 16 vCPUs (AMD EPYC, Intel Xeon).", "HSE06 relaxation in our DFT code, 2 runs (75 atoms): 9 to 11 s each on one H200.", "HSE06 search for a lower electronic state in our DFT code, 3 runs (75 atoms): 22 to 30 s each on one H200.", "r²SCAN+rVV10 search for a lower electronic state in our DFT code, 3 runs (75 atoms): 89 to 271 s each on 16 vCPUs (AMD EPYC, Intel Xeon).", "screened hybrid single point in our DFT code (75 atoms): 20 s on one H200.", "screened hybrid single point with a search for a lower electronic state in our DFT code, 3 runs (75 atoms): 31 to 57 s each on one H200.", "rev-vdW-DF2 single point in our DFT code (75 atoms): 12 s on 16 vCPUs (AMD EPYC).", "rev-vdW-DF2 relaxation with a search for a lower electronic state in our DFT code, 3 runs (75 atoms): 27 to 85 s each on 16 vCPUs (AMD EPYC, Intel Xeon).", "r²SCAN+rVV10 spin–orbit single point in our DFT code (75 atoms): 12 s on one H200.", "r²SCAN+rVV10 spin–orbit single point with a search for a lower electronic state in our DFT code, 3 runs (75 atoms): 12 to 20 s each on one H200."]}